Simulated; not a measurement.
{"material": "amorphous Sm₀.₇B₀.₃O₁.₅ on GaN", "family": "amorphous insulators on GaN and silicon carbide", "design": {"channel": "GaN", "host": "Sm", "guest": "B", "share": 0.3, "nitrogen": 0}, "what": "one periodic stack of amorphous Sm₀.₇B₀.₃O₁.₅ and GaN(0001), with two interfaces", "formula": "Ga120Sm31B13H18N120O75", "method": "Quenched from the melt with the learned potential PET-MAD, and partly relaxed in r²SCAN (our DFT code) with the channel's inner planes held. The barriers use this stack's line-up, HSE06 edges for the channel, and dielectric-dependent PBE0 edges for the vibrating glass. The channel is two mirrored halves, whose backs are capped with hydrogen and face each other across a gap.", "check_against_measurements": {"summary": "Barriers for holes were compared with 18 photoemission values from three groups, mostly of simple oxides on GaN. A change of insulator within one group's values was 0.63 eV off, against 1.03 eV for predicting no change, but among the metal oxides alone it was hardly better than predicting no change. Barriers for electrons failed the same check (1.6 eV off, no better than no change), and oxynitrides, the interface's own dipole and the other properties are unchecked.", "properties": {"barrier for holes": {"bar": "missed, with an error in a change of 0.63 eV, where 0.5 was allowed and predicting no change gives 1.03", "least_change_taken_as_resolved": "0.65 eV"}}, "failed": {"barrier for electrons": "an error in a change of 1.63 eV, against a bar of 0.50 and 1.60 for predicting no change"}}, "known_limit": "Against 12 measured cases on GaN and SiC, ten of this method's conduction edges were within about 0.8 eV, as often high as low. MgO's was about 3 eV too low, and that of an oxide of Al and Ti 1.5 eV too high. So a change in the barrier for electrons between insulators was no better than predicting none. Where our DFT code holds a lanthanide's 4f shell in the core, it uses pslibrary's PAW files with an added f projector. That projector was set by agreement with VASP, so a repeat in VASP isn't wholly independent.", "caveats": ["The learned potential treated Sm as Y. DFT has Sm with its 4f shell in the core, so the edges leave out any 4f levels.", "By our own rule, a cell is partly crystallised if its cations' strongest Bragg peak is over half a perfect crystal's. Glassy ones have 0.15 to 0.4 of it, and some lie between.", "The hybrid's gaps of these glasses can miss those of real films by about 2 eV either way. Silica's is 9.9 eV against a measured 8.9 (Afanas'ev and Stesmans, 2000), and MgO's barriers on GaN are 2.3 eV for holes and 0.1 for electrons, against a measured 1.2 and 2.8 (Supardan and colleagues, 2019)."], "quench_ps": 13.8, "partly_crystallised": false, "strongest_bragg_peak_of_the_cations": 0.34, "barriers_ev": {"electrons": 1.651, "holes": 1.316}, "r2scan_gap_at_one_k_point_ev": 2.429, "largest_force_left_ev_angstrom": 0.872, "structure_from_learned_potential": {"lattice_angstrom": [[9.567, 5.524, 0.0], [-9.567, 5.524, 0.0], [0.0, 0.0, 46.07]], "sites_fractional": [["Ga", 0.9889, 0.4871, 0.6121], ["Ga", 0.1582, 0.8248, 0.6054], ["Ga", 0.0051, 0.0086, 0.6099], ["Ga", 0.1736, 0.342, 0.6096], ["Ga", 0.3339, 0.6786, 0.6093], ["Ga", 0.3342, 0.1596, 0.611], ["Ga", 0.498, 0.5024, 0.6103], ["Ga", 0.6656, 0.8334, 0.6096], ["Ga", 0.5138, 0.0072, 0.611], ["Ga", 0.6655, 0.3435, 0.6109], ["Ga", 0.8367, 0.6734, 0.6088], ["Ga", 0.8374, 0.1701, 0.6014], ["N", 0.1568, 0.6553, 0.5952], ["N", 0.336, 0.9934, 0.5962], ["N", 0.1731, 0.1724, 0.5959], ["N", 0.3363, 0.5103, 0.5954], ["N", 0.5052, 0.8407, 0.5945], ["N", 0.4955, 0.332, 0.5961], ["N", 0.6679, 0.6672, 0.5955], ["N", 0.8342, 0.0008, 0.5949], ["N", 0.6722, 0.1774, 0.5954], ["N", 0.8342, 0.5046, 0.596], ["N", 0.9997, 0.8409, 0.594], ["N", 0.005, 0.3344, 0.594], ["Ga", 0.1654, 0.6638, 0.5529], ["Ga", 0.3344, 0.9997, 0.5533], ["Ga", 0.168, 0.1676, 0.5534], ["Ga", 0.3343, 0.5017, 0.5532], ["Ga", 0.5006, 0.8344, 0.5528], ["Ga", 0.499, 0.3332, 0.5535], ["Ga", 0.6665, 0.6662, 0.5531], ["Ga", 0.8334, 0.998, 0.5521], ["Ga", 0.6652, 0.1679, 0.5523], ["Ga", 0.8339, 0.5006, 0.5534], ["Ga", 0.9993, 0.8343, 0.5522], ["Ga", 0.0028, 0.3358, 0.5518], ["N", 0.0, 0.5, 0.5388], ["N", 0.1667, 0.8333, 0.5388], ["N", 0.0, 0.0, 0.5388], ["N", 0.1667, 0.3333, 0.5388], ["N", 0.3333, 0.6667, 0.5388], ["N", 0.3333, 0.1667, 0.5388], ["N", 0.5, 0.5, 0.5388], ["N", 0.6667, 0.8333, 0.5388], ["N", 0.5, 0.0, 0.5388], ["N", 0.6667, 0.3333, 0.5388], ["N", 0.8333, 0.6667, 0.5388], ["N", 0.8333, 0.1667, 0.5388], ["Ga", 0.0, 0.5, 0.4963], ["Ga", 0.1667, 0.8333, 0.4963], ["Ga", 0.0, 0.0, 0.4963], ["Ga", 0.1667, 0.3333, 0.4963], ["Ga", 0.3333, 0.6667, 0.4963], ["Ga", 0.3333, 0.1667, 0.4963], ["Ga", 0.5, 0.5, 0.4963], ["Ga", 0.6667, 0.8333, 0.4963], ["Ga", 0.5, 0.0, 0.4963], ["Ga", 0.6667, 0.3333, 0.4963], ["Ga", 0.8333, 0.6667, 0.4963], ["Ga", 0.8333, 0.1667, 0.4963], ["N", 0.1667, 0.6667, 0.4824], ["N", 0.3333, 1.0, 0.4824], ["N", 0.1667, 0.1667, 0.4824], ["N", 0.3333, 0.5, 0.4824], ["N", 0.5, 0.8333, 0.4824], ["N", 0.5, 0.3333, 0.4824], ["N", 0.6667, 0.6667, 0.4824], ["N", 0.8333, 1.0, 0.4824], ["N", 0.6667, 0.1667, 0.4824], ["N", 0.8333, 0.5, 0.4824], ["N", 0.0, 0.8333, 0.4824], ["N", 1.0, 0.3333, 0.4824], ["Ga", 0.1667, 0.6667, 0.4399], ["Ga", 0.3333, 1.0, 0.4399], ["Ga", 0.1667, 0.1667, 0.4399], ["Ga", 0.3333, 0.5, 0.4399], ["Ga", 0.5, 0.8333, 0.4399], ["Ga", 0.5, 0.3333, 0.4399], ["Ga", 0.6667, 0.6667, 0.4399], ["Ga", 0.8333, 1.0, 0.4399], ["Ga", 0.6667, 0.1667, 0.4399], ["Ga", 0.8333, 0.5, 0.4399], ["Ga", 0.0, 0.8333, 0.4399], ["Ga", 1.0, 0.3333, 0.4399], ["N", 0.0, 0.5, 0.426], ["N", 0.1667, 0.8333, 0.426], ["N", 0.0, 0.0, 0.426], ["N", 0.1667, 0.3333, 0.426], ["N", 0.3333, 0.6667, 0.426], ["N", 0.3333, 0.1667, 0.426], ["N", 0.5, 0.5, 0.426], ["N", 0.6667, 0.8333, 0.426], ["N", 0.5, 0.0, 0.426], ["N", 0.6667, 0.3333, 0.426], ["N", 0.8333, 0.6667, 0.426], ["N", 0.8333, 0.1667, 0.426], ["Ga", 0.0, 0.5, 0.3835], ["Ga", 0.1667, 0.8333, 0.3835], ["Ga", 0.0, 0.0, 0.3835], ["Ga", 0.1667, 0.3333, 0.3835], ["Ga", 0.3333, 0.6667, 0.3835], ["Ga", 0.3333, 0.1667, 0.3835], ["Ga", 0.5, 0.5, 0.3835], ["Ga", 0.6667, 0.8333, 0.3835], ["Ga", 0.5, 0.0, 0.3835], ["Ga", 0.6667, 0.3333, 0.3835], ["Ga", 0.8333, 0.6667, 0.3835], ["Ga", 0.8333, 0.1667, 0.3835], ["N", 0.1667, 0.6667, 0.3696], ["N", 0.3333, 1.0, 0.3696], ["N", 0.1667, 0.1667, 0.3696], ["N", 0.3333, 0.5, 0.3696], ["N", 0.5, 0.8333, 0.3696], ["N", 0.5, 0.3333, 0.3696], ["N", 0.6667, 0.6667, 0.3696], ["N", 0.8333, 1.0, 0.3696], ["N", 0.6667, 0.1667, 0.3696], ["N", 0.8333, 0.5, 0.3696], ["N", 0.0, 0.8333, 0.3696], ["N", 1.0, 0.3333, 0.3696], ["H", 0.3333, 1.0, 0.3475], ["H", 0.1667, 0.1667, 0.3475], ["H", 0.3333, 0.5, 0.3475], ["H", 0.5, 0.8333, 0.3475], ["H", 0.6667, 0.6667, 0.3475], ["H", 0.6667, 0.1667, 0.3475], ["H", 0.8333, 0.5, 0.3475], ["H", 0.0, 0.8333, 0.3475], ["H", 1.0, 0.3333, 0.3475], ["Ga", 0.0035, 0.5017, 0.9999], ["Ga", 0.1622, 0.824, 0.0051], ["Ga", 0.9984, 0.0024, 0.0005], ["Ga", 0.1675, 0.3324, 0.0001], ["Ga", 0.3379, 0.6662, 0.9988], ["Ga", 0.3277, 0.1565, 0.0006], ["Ga", 0.4961, 0.4949, 0.9969], ["Ga", 0.6646, 0.8341, 0.0008], ["Ga", 0.4988, 0.9975, 0.9998], ["Ga", 0.665, 0.3264, 0.9974], ["Ga", 0.8345, 0.668, 0.9983], ["Ga", 0.8303, 0.1645, 0.0025], ["N", 0.1697, 0.6596, 0.0157], ["N", 0.3309, 0.9933, 0.0151], ["N", 0.165, 0.1652, 0.0145], ["N", 0.335, 0.4978, 0.0135], ["N", 0.5009, 0.8343, 0.0145], ["N", 0.4988, 0.3291, 0.012], ["N", 0.664, 0.6637, 0.0117], ["N", 0.8307, 0.9983, 0.0158], ["N", 0.6646, 0.1651, 0.0142], ["N", 0.8324, 0.4988, 0.0119], ["N", 0.9964, 0.8335, 0.0139], ["N", 0.9985, 0.3325, 0.0132], ["Ga", 0.1677, 0.6647, 0.0572], ["Ga", 0.3341, 1.0, 0.057], ["Ga", 0.1665, 0.1666, 0.0565], ["Ga", 0.3343, 0.5002, 0.0557], ["Ga", 0.4999, 0.8336, 0.0564], ["Ga", 0.5003, 0.3334, 0.0552], ["Ga", 0.6658, 0.6658, 0.0553], ["Ga", 0.8328, 0.9995, 0.0572], ["Ga", 0.6659, 0.1667, 0.0564], ["Ga", 0.833, 0.4996, 0.0553], ["Ga", 0.9984, 0.8335, 0.0566], ["Ga", 0.0004, 0.3337, 0.0562], ["N", 0.0, 0.5, 0.0703], ["N", 0.1667, 0.8333, 0.0703], ["N", 0.0, 0.0, 0.0703], ["N", 0.1667, 0.3333, 0.0703], ["N", 0.3333, 0.6667, 0.0703], ["N", 0.3333, 0.1667, 0.0703], ["N", 0.5, 0.5, 0.0703], ["N", 0.6667, 0.8333, 0.0703], ["N", 0.5, 0.0, 0.0703], ["N", 0.6667, 0.3333, 0.0703], ["N", 0.8333, 0.6667, 0.0703], ["N", 0.8333, 0.1667, 0.0703], ["Ga", 0.0, 0.5, 0.1127], ["Ga", 0.1667, 0.8333, 0.1127], ["Ga", 0.0, 0.0, 0.1127], ["Ga", 0.1667, 0.3333, 0.1127], ["Ga", 0.3333, 0.6667, 0.1127], ["Ga", 0.3333, 0.1667, 0.1127], ["Ga", 0.5, 0.5, 0.1127], ["Ga", 0.6667, 0.8333, 0.1127], ["Ga", 0.5, 0.0, 0.1127], ["Ga", 0.6667, 0.3333, 0.1127], ["Ga", 0.8333, 0.6667, 0.1127], ["Ga", 0.8333, 0.1667, 0.1127], ["N", 0.1667, 0.6667, 0.1266], ["N", 0.3333, 1.0, 0.1266], ["N", 0.1667, 0.1667, 0.1266], ["N", 0.3333, 0.5, 0.1266], ["N", 0.5, 0.8333, 0.1266], ["N", 0.5, 0.3333, 0.1266], ["N", 0.6667, 0.6667, 0.1266], ["N", 0.8333, 1.0, 0.1266], ["N", 0.6667, 0.1667, 0.1266], ["N", 0.8333, 0.5, 0.1266], ["N", 0.0, 0.8333, 0.1266], ["N", 1.0, 0.3333, 0.1266], ["Ga", 0.1667, 0.6667, 0.1691], ["Ga", 0.3333, 1.0, 0.1691], ["Ga", 0.1667, 0.1667, 0.1691], ["Ga", 0.3333, 0.5, 0.1691], ["Ga", 0.5, 0.8333, 0.1691], ["Ga", 0.5, 0.3333, 0.1691], ["Ga", 0.6667, 0.6667, 0.1691], ["Ga", 0.8333, 1.0, 0.1691], ["Ga", 0.6667, 0.1667, 0.1691], ["Ga", 0.8333, 0.5, 0.1691], ["Ga", 0.0, 0.8333, 0.1691], ["Ga", 1.0, 0.3333, 0.1691], ["N", 0.0, 0.5, 0.183], ["N", 0.1667, 0.8333, 0.183], ["N", 0.0, 0.0, 0.183], ["N", 0.1667, 0.3333, 0.183], ["N", 0.3333, 0.6667, 0.183], ["N", 0.3333, 0.1667, 0.183], ["N", 0.5, 0.5, 0.183], ["N", 0.6667, 0.8333, 0.183], ["N", 0.5, 0.0, 0.183], ["N", 0.6667, 0.3333, 0.183], ["N", 0.8333, 0.6667, 0.183], ["N", 0.8333, 0.1667, 0.183], ["Ga", 0.0, 0.5, 0.2255], ["Ga", 0.1667, 0.8333, 0.2255], ["Ga", 0.0, 0.0, 0.2255], ["Ga", 0.1667, 0.3333, 0.2255], ["Ga", 0.3333, 0.6667, 0.2255], ["Ga", 0.3333, 0.1667, 0.2255], ["Ga", 0.5, 0.5, 0.2255], ["Ga", 0.6667, 0.8333, 0.2255], ["Ga", 0.5, 0.0, 0.2255], ["Ga", 0.6667, 0.3333, 0.2255], ["Ga", 0.8333, 0.6667, 0.2255], ["Ga", 0.8333, 0.1667, 0.2255], ["N", 0.1667, 0.6667, 0.2394], ["N", 0.3333, 1.0, 0.2394], ["N", 0.1667, 0.1667, 0.2394], ["N", 0.3333, 0.5, 0.2394], ["N", 0.5, 0.8333, 0.2394], ["N", 0.5, 0.3333, 0.2394], ["N", 0.6667, 0.6667, 0.2394], ["N", 0.8333, 1.0, 0.2394], ["N", 0.6667, 0.1667, 0.2394], ["N", 0.8333, 0.5, 0.2394], ["N", 0.0, 0.8333, 0.2394], ["N", 1.0, 0.3333, 0.2394], ["H", 0.3333, 1.0, 0.2615], ["H", 0.1667, 0.1667, 0.2615], ["H", 0.3333, 0.5, 0.2615], ["H", 0.5, 0.8333, 0.2615], ["H", 0.6667, 0.6667, 0.2615], ["H", 0.6667, 0.1667, 0.2615], ["H", 0.8333, 0.5, 0.2615], ["H", 0.0, 0.8333, 0.2615], ["H", 1.0, 0.3333, 0.2615], ["O", 0.1651, 0.6061, 0.837], ["B", 0.3395, 0.2803, 0.7259], ["O", 0.3148, 0.114, 0.6502], ["B", 0.5047, 0.8595, 0.8812], ["O", 0.4742, 0.6664, 0.7671], ["O", 0.4925, 0.5142, 0.6497], ["O", 0.2813, 0.6025, 0.7022], ["O", 0.9102, 0.9505, 0.859], ["O", 0.9352, 0.4038, 0.6488], ["O", 0.4622, 0.9014, 0.9059], ["O", 0.6641, 0.8338, 0.6488], ["O", 0.7245, 0.689, 0.9163], ["O", 0.7375, 0.7568, 0.7975], ["O", 0.2922, 0.1159, 0.9621], ["Sm", 0.6654, 0.3862, 0.8558], ["O", 0.8208, 0.1346, 0.9606], ["O", 0.0937, 0.7018, 0.7477], ["Sm", 0.5936, 0.4607, 0.6841], ["O", 0.9137, 0.9269, 0.7273], ["B", 0.3021, 0.9238, 0.7861], ["O", 0.4943, 0.4808, 0.9557], ["O", 0.3543, 0.2048, 0.8592], ["O", 0.3438, 0.5485, 0.8961], ["O", 0.8267, 0.1655, 0.9032], ["O", 0.8933, 0.4468, 0.8516], ["Sm", 0.0106, 0.3082, 0.9297], ["Sm", 0.9264, 0.1548, 0.8628], ["O", 0.074, 0.2474, 0.7047], ["O", 0.5342, 0.1777, 0.8845], ["Sm", 0.9037, 0.1604, 0.7332], ["O", 0.636, 0.0698, 0.7346], ["O", 0.9659, 0.5671, 0.7895], ["B", 0.5655, 0.2565, 0.802], ["Sm", 0.7049, 0.755, 0.7427], ["O", 0.1215, 0.2174, 0.9005], ["O", 0.5527, 0.8395, 0.7146], ["Sm", 0.7098, 0.7604, 0.8487], ["O", 0.1159, 0.3115, 0.8387], ["O", 0.1892, 0.5944, 0.7774], ["Sm", 0.1068, 0.9047, 0.7309], ["O", 0.8258, 0.1935, 0.8274], ["O", 0.8715, 0.7105, 0.6491], ["O", 0.3474, 0.7389, 0.6472], ["O", 0.6025, 0.8213, 0.8836], ["Sm", 0.4531, 0.1176, 0.7378], ["O", 0.0268, 0.8273, 0.6874], ["Sm", 0.3006, 0.936, 0.9374], ["B", 0.7099, 0.8634, 0.795], ["B", 0.4201, 0.2088, 0.8875], ["O", 0.6295, 0.8794, 0.8163], ["O", 0.1192, 0.7869, 0.6452], ["B", 0.6414, 0.9805, 0.7144], ["O", 0.3807, 0.6876, 0.9608], ["O", 0.6599, 0.3637, 0.6503], ["O", 0.757, 0.0413, 0.696], ["O", 0.024, 0.4472, 0.8927], ["O", 0.7008, 0.8815, 0.9599], ["O", 0.9728, 0.8438, 0.9229], ["Sm", 0.3321, 0.9256, 0.6661], ["O", 0.6729, 0.3109, 0.9572], ["Sm", 0.7298, 0.2444, 0.6754], ["O", 0.1606, 0.7027, 0.9223], ["Sm", 0.6692, 0.471, 0.931], ["Sm", 0.0142, 0.69, 0.8335], ["O", 0.2634, 0.9965, 0.7684], ["Sm", 0.7906, 0.4113, 0.7468], ["Sm", 0.3797, 0.7071, 0.8106], ["O", 0.7873, 0.6164, 0.8495], ["O", 0.2362, 0.8692, 0.8122], ["O", 0.6657, 0.6779, 0.6978], ["O", 0.4434, 0.5549, 0.8282], ["O", 0.0044, 0.0302, 0.6494], ["Sm", 0.0914, 0.4326, 0.6837], ["B", 0.9059, 0.4392, 0.8817], ["O", 0.7951, 0.4242, 0.8983], ["Sm", 0.0765, 0.9814, 0.8887], ["B", 0.8265, 0.0077, 0.9595], ["Sm", 0.5132, 0.4971, 0.7818], ["O", 0.3262, 0.9189, 0.7131], ["O", 0.5474, 0.0498, 0.6507], ["Sm", 0.3098, 0.39, 0.861], ["O", 0.6933, 0.5525, 0.7522], ["O", 0.6061, 0.2443, 0.7743], ["B", 0.0832, 0.6241, 0.7715], ["O", 0.5748, 0.3764, 0.8118], ["O", 0.8794, 0.2796, 0.7707], ["Sm", 0.0075, 0.3929, 0.812], ["O", 0.4791, 0.3551, 0.8991], ["O", 0.3869, 0.313, 0.7535], ["O", 0.1471, 0.8459, 0.8674], ["O", 0.3803, 0.3696, 0.7027], ["Sm", 0.2998, 0.2777, 0.9345], ["O", 0.0354, 0.5238, 0.959], ["O", 0.4927, 0.0108, 0.9604], ["Sm", 0.2258, 0.6488, 0.8827], ["Sm", 0.195, 0.1975, 0.6733], ["Sm", 0.6441, 0.1336, 0.9254], ["B", 0.8481, 0.7445, 0.9323], ["Sm", 0.3382, 0.7341, 0.7386], ["O", 0.2618, 0.1358, 0.7182], ["Sm", 0.4759, 0.6795, 0.6741], ["O", 0.6206, 0.3003, 0.7108], ["O", 0.5398, 0.1511, 0.8211], ["O", 0.1691, 0.3306, 0.9604], ["Sm", 0.3605, 0.0026, 0.8503], ["Sm", 0.8378, 0.8813, 0.678], ["O", 0.4218, 0.8344, 0.8565], ["B", 0.1071, 0.6603, 0.9492], ["O", 0.8306, 0.6618, 0.9576], ["O", 0.7582, 0.9561, 0.772], ["O", 0.8932, 0.3526, 0.7114], ["O", 0.3078, 0.0978, 0.9059], ["B", 0.0057, 0.7725, 0.6602], ["O", 0.9539, 0.0196, 0.9621], ["O", 0.415, 0.9057, 0.7787], ["Sm", 0.516, 0.6913, 0.9288], ["O", 0.1805, 0.3592, 0.6491], ["O", 0.1367, 0.7767, 0.9663], ["Sm", 0.6835, 0.0931, 0.792]]}, "structure_after_r2scan": {"lattice_angstrom": [[9.567, 5.524, 0.0], [-9.567, 5.524, 0.0], [0.0, 0.0, 46.07]], "sites_fractional": [["Ga", 0.9881, 0.4863, 0.6105], ["Ga", 0.1564, 0.8229, 0.6051], ["Ga", 0.006, 0.0097, 0.609], ["Ga", 0.1741, 0.3438, 0.608], ["Ga", 0.3328, 0.6763, 0.6084], ["Ga", 0.335, 0.1579, 0.61], ["Ga", 0.4981, 0.5005, 0.6099], ["Ga", 0.6652, 0.8334, 0.6089], ["Ga", 0.5116, 0.0047, 0.6105], ["Ga", 0.6656, 0.3426, 0.6103], ["Ga", 0.8354, 0.6722, 0.6086], ["Ga", 0.8379, 0.1717, 0.602], ["N", 0.156, 0.6549, 0.5946], ["N", 0.3342, 0.9906, 0.5956], ["N", 0.1746, 0.1736, 0.5954], ["N", 0.3387, 0.511, 0.5946], ["N", 0.5043, 0.8395, 0.5941], ["N", 0.4956, 0.331, 0.5955], ["N", 0.6674, 0.6666, 0.5954], ["N", 0.8343, 0.0018, 0.5948], ["N", 0.6712, 0.176, 0.5953], ["N", 0.8336, 0.5046, 0.5954], ["N", 0.9987, 0.8401, 0.5939], ["N", 0.0049, 0.3342, 0.5931], ["Ga", 0.1653, 0.6638, 0.5526], ["Ga", 0.3341, 0.9992, 0.553], ["Ga", 0.1684, 0.1679, 0.5531], ["Ga", 0.3348, 0.502, 0.5528], ["Ga", 0.5005, 0.8343, 0.5526], ["Ga", 0.499, 0.3332, 0.5533], ["Ga", 0.6664, 0.666, 0.5531], ["Ga", 0.8333, 0.9985, 0.5521], ["Ga", 0.6653, 0.1678, 0.5524], ["Ga", 0.8336, 0.5007, 0.5531], ["Ga", 0.9991, 0.8341, 0.5521], ["Ga", 0.0024, 0.3353, 0.5514], ["N", 0.0, 0.5, 0.5388], ["N", 0.1667, 0.8333, 0.5388], ["N", 0.0, 0.0, 0.5388], ["N", 0.1667, 0.3333, 0.5388], ["N", 0.3333, 0.6667, 0.5388], ["N", 0.3333, 0.1667, 0.5388], ["N", 0.5, 0.5, 0.5388], ["N", 0.6667, 0.8333, 0.5388], ["N", 0.5, 0.0, 0.5388], ["N", 0.6667, 0.3333, 0.5388], ["N", 0.8333, 0.6667, 0.5388], ["N", 0.8333, 0.1667, 0.5388], ["Ga", 0.0, 0.5, 0.4963], ["Ga", 0.1667, 0.8333, 0.4963], ["Ga", 0.0, 0.0, 0.4963], ["Ga", 0.1667, 0.3333, 0.4963], ["Ga", 0.3333, 0.6667, 0.4963], ["Ga", 0.3333, 0.1667, 0.4963], ["Ga", 0.5, 0.5, 0.4963], ["Ga", 0.6667, 0.8333, 0.4963], ["Ga", 0.5, 0.0, 0.4963], ["Ga", 0.6667, 0.3333, 0.4963], ["Ga", 0.8333, 0.6667, 0.4963], ["Ga", 0.8333, 0.1667, 0.4963], ["N", 0.1667, 0.6667, 0.4824], ["N", 0.3333, 1.0, 0.4824], ["N", 0.1667, 0.1667, 0.4824], ["N", 0.3333, 0.5, 0.4824], ["N", 0.5, 0.8333, 0.4824], ["N", 0.5, 0.3333, 0.4824], ["N", 0.6667, 0.6667, 0.4824], ["N", 0.8333, 1.0, 0.4824], ["N", 0.6667, 0.1667, 0.4824], ["N", 0.8333, 0.5, 0.4824], ["N", 0.0, 0.8333, 0.4824], ["N", 1.0, 0.3333, 0.4824], ["Ga", 0.1667, 0.6667, 0.4399], ["Ga", 0.3333, 1.0, 0.4399], ["Ga", 0.1667, 0.1667, 0.4399], ["Ga", 0.3333, 0.5, 0.4399], ["Ga", 0.5, 0.8333, 0.4399], ["Ga", 0.5, 0.3333, 0.4399], ["Ga", 0.6667, 0.6667, 0.4399], ["Ga", 0.8333, 1.0, 0.4399], ["Ga", 0.6667, 0.1667, 0.4399], ["Ga", 0.8333, 0.5, 0.4399], ["Ga", 0.0, 0.8333, 0.4399], ["Ga", 1.0, 0.3333, 0.4399], ["N", 0.0, 0.5, 0.426], ["N", 0.1667, 0.8333, 0.426], ["N", 0.0, 0.0, 0.426], ["N", 0.1667, 0.3333, 0.426], ["N", 0.3333, 0.6667, 0.426], ["N", 0.3333, 0.1667, 0.426], ["N", 0.5, 0.5, 0.426], ["N", 0.6667, 0.8333, 0.426], ["N", 0.5, 0.0, 0.426], ["N", 0.6667, 0.3333, 0.426], ["N", 0.8333, 0.6667, 0.426], ["N", 0.8333, 0.1667, 0.426], ["Ga", 0.0, 0.5, 0.3835], ["Ga", 0.1667, 0.8333, 0.3835], ["Ga", 0.0, 0.0, 0.3835], ["Ga", 0.1667, 0.3333, 0.3835], ["Ga", 0.3333, 0.6667, 0.3835], ["Ga", 0.3333, 0.1667, 0.3835], ["Ga", 0.5, 0.5, 0.3835], ["Ga", 0.6667, 0.8333, 0.3835], ["Ga", 0.5, 0.0, 0.3835], ["Ga", 0.6667, 0.3333, 0.3835], ["Ga", 0.8333, 0.6667, 0.3835], ["Ga", 0.8333, 0.1667, 0.3835], ["N", 0.1667, 0.6667, 0.3696], ["N", 0.3333, 1.0, 0.3696], ["N", 0.1667, 0.1667, 0.3696], ["N", 0.3333, 0.5, 0.3696], ["N", 0.5, 0.8333, 0.3696], ["N", 0.5, 0.3333, 0.3696], ["N", 0.6667, 0.6667, 0.3696], ["N", 0.8333, 1.0, 0.3696], ["N", 0.6667, 0.1667, 0.3696], ["N", 0.8333, 0.5, 0.3696], ["N", 0.0, 0.8333, 0.3696], ["N", 1.0, 0.3333, 0.3696], ["H", 0.3333, 1.0, 0.3475], ["H", 0.1667, 0.1667, 0.3475], ["H", 0.3333, 0.5, 0.3475], ["H", 0.5, 0.8333, 0.3475], ["H", 0.6667, 0.6667, 0.3475], ["H", 0.6667, 0.1667, 0.3475], ["H", 0.8333, 0.5, 0.3475], ["H", 0.0, 0.8333, 0.3475], ["H", 1.0, 0.3333, 0.3475], ["Ga", 0.0003, 0.5017, 0.0007], ["Ga", 0.159, 0.8236, 0.0054], ["Ga", 0.9994, 0.0073, 0.0002], ["Ga", 0.168, 0.3366, 0.0017], ["Ga", 0.3342, 0.6688, 0.9992], ["Ga", 0.3243, 0.1546, 0.002], ["Ga", 0.4984, 0.4999, 0.9977], ["Ga", 0.6665, 0.8373, 0.0021], ["Ga", 0.4981, 0.9987, 0.9994], ["Ga", 0.6626, 0.3306, 0.9972], ["Ga", 0.8353, 0.672, 0.9978], ["Ga", 0.8282, 0.1674, 0.0033], ["N", 0.1667, 0.6598, 0.0163], ["N", 0.33, 0.9916, 0.0154], ["N", 0.1639, 0.1679, 0.0153], ["N", 0.3371, 0.5033, 0.014], ["N", 0.5009, 0.8359, 0.0145], ["N", 0.4958, 0.3302, 0.0121], ["N", 0.6661, 0.6671, 0.0124], ["N", 0.8317, 0.0023, 0.0161], ["N", 0.6622, 0.1682, 0.0141], ["N", 0.8302, 0.5018, 0.012], ["N", 0.9955, 0.8377, 0.0139], ["N", 0.997, 0.3337, 0.014], ["Ga", 0.1674, 0.6647, 0.0574], ["Ga", 0.334, 0.9993, 0.0571], ["Ga", 0.1659, 0.1666, 0.0569], ["Ga", 0.3348, 0.5014, 0.056], ["Ga", 0.4996, 0.8338, 0.0563], ["Ga", 0.4999, 0.3336, 0.0553], ["Ga", 0.6663, 0.6662, 0.0556], ["Ga", 0.8333, 0.0001, 0.0574], ["Ga", 0.6651, 0.167, 0.0563], ["Ga", 0.8324, 0.5001, 0.0553], ["Ga", 0.9979, 0.834, 0.0565], ["Ga", 0.0001, 0.3339, 0.0566], ["N", 0.0, 0.5, 0.0703], ["N", 0.1667, 0.8333, 0.0703], ["N", 0.0, 0.0, 0.0703], ["N", 0.1667, 0.3333, 0.0703], ["N", 0.3333, 0.6667, 0.0703], ["N", 0.3333, 0.1667, 0.0703], ["N", 0.5, 0.5, 0.0703], ["N", 0.6667, 0.8333, 0.0703], ["N", 0.5, 0.0, 0.0703], ["N", 0.6667, 0.3333, 0.0703], ["N", 0.8333, 0.6667, 0.0703], ["N", 0.8333, 0.1667, 0.0703], ["Ga", 0.0, 0.5, 0.1127], ["Ga", 0.1667, 0.8333, 0.1127], ["Ga", 0.0, 0.0, 0.1127], ["Ga", 0.1667, 0.3333, 0.1127], ["Ga", 0.3333, 0.6667, 0.1127], ["Ga", 0.3333, 0.1667, 0.1127], ["Ga", 0.5, 0.5, 0.1127], ["Ga", 0.6667, 0.8333, 0.1127], ["Ga", 0.5, 0.0, 0.1127], ["Ga", 0.6667, 0.3333, 0.1127], ["Ga", 0.8333, 0.6667, 0.1127], ["Ga", 0.8333, 0.1667, 0.1127], ["N", 0.1667, 0.6667, 0.1266], ["N", 0.3333, 1.0, 0.1266], ["N", 0.1667, 0.1667, 0.1266], ["N", 0.3333, 0.5, 0.1266], ["N", 0.5, 0.8333, 0.1266], ["N", 0.5, 0.3333, 0.1266], ["N", 0.6667, 0.6667, 0.1266], ["N", 0.8333, 1.0, 0.1266], ["N", 0.6667, 0.1667, 0.1266], ["N", 0.8333, 0.5, 0.1266], ["N", 0.0, 0.8333, 0.1266], ["N", 1.0, 0.3333, 0.1266], ["Ga", 0.1667, 0.6667, 0.1691], ["Ga", 0.3333, 1.0, 0.1691], ["Ga", 0.1667, 0.1667, 0.1691], ["Ga", 0.3333, 0.5, 0.1691], ["Ga", 0.5, 0.8333, 0.1691], ["Ga", 0.5, 0.3333, 0.1691], ["Ga", 0.6667, 0.6667, 0.1691], ["Ga", 0.8333, 1.0, 0.1691], ["Ga", 0.6667, 0.1667, 0.1691], ["Ga", 0.8333, 0.5, 0.1691], ["Ga", 0.0, 0.8333, 0.1691], ["Ga", 1.0, 0.3333, 0.1691], ["N", 0.0, 0.5, 0.183], ["N", 0.1667, 0.8333, 0.183], ["N", 0.0, 0.0, 0.183], ["N", 0.1667, 0.3333, 0.183], ["N", 0.3333, 0.6667, 0.183], ["N", 0.3333, 0.1667, 0.183], ["N", 0.5, 0.5, 0.183], ["N", 0.6667, 0.8333, 0.183], ["N", 0.5, 0.0, 0.183], ["N", 0.6667, 0.3333, 0.183], ["N", 0.8333, 0.6667, 0.183], ["N", 0.8333, 0.1667, 0.183], ["Ga", 0.0, 0.5, 0.2255], ["Ga", 0.1667, 0.8333, 0.2255], ["Ga", 0.0, 0.0, 0.2255], ["Ga", 0.1667, 0.3333, 0.2255], ["Ga", 0.3333, 0.6667, 0.2255], ["Ga", 0.3333, 0.1667, 0.2255], ["Ga", 0.5, 0.5, 0.2255], ["Ga", 0.6667, 0.8333, 0.2255], ["Ga", 0.5, 0.0, 0.2255], ["Ga", 0.6667, 0.3333, 0.2255], ["Ga", 0.8333, 0.6667, 0.2255], ["Ga", 0.8333, 0.1667, 0.2255], ["N", 0.1667, 0.6667, 0.2394], ["N", 0.3333, 1.0, 0.2394], ["N", 0.1667, 0.1667, 0.2394], ["N", 0.3333, 0.5, 0.2394], ["N", 0.5, 0.8333, 0.2394], ["N", 0.5, 0.3333, 0.2394], ["N", 0.6667, 0.6667, 0.2394], ["N", 0.8333, 1.0, 0.2394], ["N", 0.6667, 0.1667, 0.2394], ["N", 0.8333, 0.5, 0.2394], ["N", 0.0, 0.8333, 0.2394], ["N", 1.0, 0.3333, 0.2394], ["H", 0.3333, 1.0, 0.2615], ["H", 0.1667, 0.1667, 0.2615], ["H", 0.3333, 0.5, 0.2615], ["H", 0.5, 0.8333, 0.2615], ["H", 0.6667, 0.6667, 0.2615], ["H", 0.6667, 0.1667, 0.2615], ["H", 0.8333, 0.5, 0.2615], ["H", 0.0, 0.8333, 0.2615], ["H", 1.0, 0.3333, 0.2615], ["O", 0.2081, 0.568, 0.8389], ["B", 0.3418, 0.2869, 0.7262], ["O", 0.3166, 0.1097, 0.6488], ["B", 0.5052, 0.8766, 0.8815], ["O", 0.4772, 0.6766, 0.7683], ["O", 0.4884, 0.5044, 0.6494], ["O", 0.2776, 0.6126, 0.7024], ["O", 0.909, 0.9096, 0.8566], ["O", 0.925, 0.3945, 0.6463], ["O", 0.4334, 0.9161, 0.9008], ["O", 0.6617, 0.8346, 0.648], ["O", 0.7364, 0.7121, 0.9146], ["O", 0.7583, 0.7681, 0.8028], ["O", 0.2724, 0.1009, 0.9646], ["Sm", 0.6949, 0.3664, 0.8529], ["O", 0.8094, 0.1372, 0.9616], ["O", 0.0638, 0.6877, 0.749], ["Sm", 0.6097, 0.4723, 0.685], ["O", 0.9174, 0.9443, 0.7279], ["B", 0.305, 0.9297, 0.7892], ["O", 0.504, 0.5001, 0.9566], ["O", 0.3329, 0.2053, 0.8614], ["O", 0.3676, 0.5899, 0.8939], ["O", 0.8232, 0.1488, 0.903], ["O", 0.9517, 0.5238, 0.8572], ["Sm", 0.0083, 0.3052, 0.9309], ["Sm", 0.8616, 0.1027, 0.8586], ["O", 0.078, 0.2543, 0.7032], ["O", 0.5389, 0.2034, 0.8839], ["Sm", 0.9148, 0.1672, 0.7353], ["O", 0.6457, 0.0726, 0.7381], ["O", 0.9627, 0.5873, 0.7952], ["B", 0.5555, 0.2573, 0.8027], ["Sm", 0.7034, 0.7662, 0.7453], ["O", 0.1413, 0.2384, 0.9038], ["O", 0.5496, 0.8463, 0.7154], ["Sm", 0.6639, 0.7273, 0.8559], ["O", 0.0692, 0.2623, 0.8401], ["O", 0.1794, 0.6063, 0.7801], ["Sm", 0.1026, 0.9071, 0.7324], ["O", 0.7951, 0.2399, 0.8337], ["O", 0.8634, 0.7038, 0.6492], ["O", 0.3381, 0.7306, 0.6462], ["O", 0.6177, 0.8678, 0.8894], ["Sm", 0.4526, 0.1238, 0.7401], ["O", 0.0213, 0.8187, 0.6875], ["Sm", 0.2814, 0.9272, 0.9378], ["B", 0.7519, 0.8877, 0.8015], ["B", 0.4166, 0.2276, 0.8877], ["O", 0.6931, 0.926, 0.8243], ["O", 0.1093, 0.778, 0.6445], ["B", 0.6437, 0.9853, 0.7164], ["O", 0.3573, 0.6961, 0.9606], ["O", 0.6564, 0.3618, 0.6493], ["O", 0.7554, 0.046, 0.6971], ["O", 0.0462, 0.4422, 0.8922], ["O", 0.7003, 0.8855, 0.9614], ["O", 0.9844, 0.8625, 0.9246], ["Sm", 0.3247, 0.9178, 0.6671], ["O", 0.6607, 0.3196, 0.9569], ["Sm", 0.7273, 0.2386, 0.6749], ["O", 0.127, 0.6872, 0.9225], ["Sm", 0.6789, 0.4843, 0.9261], ["Sm", 0.9677, 0.7335, 0.8364], ["O", 0.253, 0.9931, 0.7719], ["Sm", 0.8056, 0.4286, 0.7483], ["Sm", 0.3833, 0.7158, 0.8114], ["O", 0.7552, 0.5934, 0.8554], ["O", 0.2447, 0.8646, 0.8147], ["O", 0.6703, 0.6902, 0.6989], ["O", 0.4619, 0.5699, 0.8292], ["O", 0.0115, 0.037, 0.6481], ["Sm", 0.0881, 0.4421, 0.6825], ["B", 0.9374, 0.459, 0.8841], ["O", 0.8147, 0.4101, 0.8996], ["Sm", 0.0831, 0.0105, 0.889], ["B", 0.8216, 0.0145, 0.9603], ["Sm", 0.5128, 0.4977, 0.7837], ["O", 0.3194, 0.9195, 0.7154], ["O", 0.5439, 0.0414, 0.6501], ["Sm", 0.2805, 0.3984, 0.8624], ["O", 0.6959, 0.5617, 0.7528], ["O", 0.6106, 0.2601, 0.7756], ["B", 0.0709, 0.6331, 0.7754], ["O", 0.5663, 0.3735, 0.8145], ["O", 0.8845, 0.2886, 0.7737], ["Sm", 0.0129, 0.4089, 0.8165], ["O", 0.469, 0.3681, 0.8996], ["O", 0.3829, 0.3113, 0.7544], ["O", 0.1437, 0.8506, 0.8695], ["O", 0.3882, 0.3835, 0.7042], ["Sm", 0.3098, 0.2839, 0.9383], ["O", 0.0165, 0.5122, 0.9599], ["O", 0.4886, 0.009, 0.9599], ["Sm", 0.2192, 0.6705, 0.8808], ["Sm", 0.2105, 0.2144, 0.6714], ["Sm", 0.6397, 0.1415, 0.9249], ["B", 0.8558, 0.7626, 0.9323], ["Sm", 0.3306, 0.7383, 0.7404], ["O", 0.2653, 0.1439, 0.7177], ["Sm", 0.472, 0.6749, 0.6746], ["O", 0.6228, 0.301, 0.7115], ["O", 0.5198, 0.1433, 0.8196], ["O", 0.175, 0.3433, 0.9626], ["Sm", 0.3622, 0.0103, 0.8547], ["Sm", 0.8415, 0.8947, 0.6783], ["O", 0.4436, 0.8448, 0.8544], ["B", 0.085, 0.6486, 0.9499], ["O", 0.8279, 0.674, 0.957], ["O", 0.7841, 0.9694, 0.7768], ["O", 0.8956, 0.3576, 0.712], ["O", 0.3196, 0.1096, 0.9077], ["B", 0.9978, 0.7651, 0.6602], ["O", 0.9527, 0.0348, 0.9623], ["O", 0.4242, 0.9256, 0.7793], ["Sm", 0.5129, 0.6996, 0.9315], ["O", 0.1833, 0.373, 0.6471], ["O", 0.1157, 0.7631, 0.9676], ["Sm", 0.6811, 0.099, 0.7923]]}, "definitions": "The barrier for holes is the channel's valence edge less the insulator's, and that for electrons is the insulator's conduction edge less the channel's. By our own rule, the glass's valence edge passes over one filled level for every 20 anions, which in oxides usually puts it 0.2 to 0.7 eV under the highest, and with nitrogen can put it further. Its conduction edge passes over up to as many empty levels that are spread over fewer than ten atoms.", "run_times": ["r²SCAN and HSE06 on the channel's crystal in our DFT code (4 atoms): 11 s on 16 vCPUs (Intel Xeon).", "melt, quench and vibrations of the glass with PET-MAD, 6 runs (100 atoms): 1,105 to 3,260 s each on 4 vCPUs (AMD EPYC, Intel Xeon).", "r²SCAN relaxation of the glass in our DFT code, 6 runs (100 atoms): 294 to 645 s each on 16 vCPUs (AMD EPYC, Intel Xeon).", "levels of the glass in our DFT code, once with HSE06 and twice with dielectric-dependent PBE0, 6 runs (100 atoms): 169 to 279 s each on 16 vCPUs (AMD EPYC, Intel Xeon).", "melt and quench of the insulator on the channel with PET-MAD, 10 runs (287 atoms): 917 to 2,361 s each on 16 vCPUs (AMD EPYC, Intel Xeon).", "r²SCAN relaxation of the stack in our DFT code, 10 runs (377 atoms): 479 to 1,450 s each on 16 vCPUs (AMD EPYC, Intel Xeon)."]}